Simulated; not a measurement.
{"formula": "Y3IrPtIn3", "space_group": "P-6", "property": "Mössbauer parameters", "of": {"nucleus": "193Ir"}, "method": {"name": "r²SCAN", "program": "dft", "known_error": "These runs use's own PAW data, which differ from the ground state's."}, "notes": ["Spin–orbit coupling is left out, which can move the gradients at and beside Ir, Pt and In. In our tests it moved some heavy elements' by next to nothing, and Bi's in Bi₂Se₃ by over half."], "values": {"sites": {"Ir": {"isomer_shift_mm_per_s": 1.61, "quadrupole_splitting_mm_per_s": 5.14, "Vzz_1e21_V_per_m2": 33.3, "asymmetry": 0, "Vzz_axis": "along c"}}}, "structure": {"cell": {"a": 7.638, "c": 3.66}, "sites": [["Y", "3j", 0.0841, 0.3257, 0], ["Ir", "1b", 0, 0, 0.5], ["Pt", "1d", "1/3", "2/3", 0.5], ["In", "3k", 0.433, 0.3322, 0.5]], "relaxed_in": "r²SCAN", "starting_structure": "a calculated one from the Open Quantum Materials Database"}, "ground_state": {"method": "r²SCAN", "program": "dft", "energy_above_hull_meV_per_atom": 26, "magnetic_order": "none"}, "notes_on_the_results": {"notes": ["The parameters are for atoms at rest. Velocities are for the γ ray of 73 keV. The splitting has the sign of eQVzz, for the ground level's tabulated quadrupole moment Q of +751 mb (Stone, IAEA, INDC(NDS)-0833, 2021).", "By Löwdin's projections in the DFT code, Ir's d orbitals hold 8.18 electrons, and dxy + dx²−y² − (dxz + dyz)/2 − dz² is +0.03, with z along the axis of Vzz. These counts move charge from anions to cations, so they compare only between sites with like neighbours, and to about 0.03 electron. A positive imbalance makes Vzz more positive, but uneven p orbitals, which aren't counted, often outweigh it.", "The isomer shift is against Ir metal, from the density at the nucleus by a straight line that is fitted to the measured shifts of 7 sites. So few sites make the known error itself unsure, and five of them are complex ions, which we calculated in salts of our own choice."]}, "run_times": {"this_property": ["r²SCAN single point with electric field gradients (8 atoms, 2,662 k-points): 62 s on 4 vCPUs (Intel Xeon).", "r²SCAN single point with electric field gradients on a coarser k-mesh as a check (8 atoms, 1,275 k-points): 65 s on 4 vCPUs (Intel Xeon).", "r²SCAN single point (8 atoms, 686 k-points): 46 s on 4 vCPUs (AMD EPYC).", "Together these used 12 vCPU-minutes."]}}